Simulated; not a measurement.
{"series": "ZrO2 with n Si on cation sites, in a cell of 32 formula units, with the dopants in quasi-random arrangement 2, stress-free", "what_changes": "the number n", "about": "These values are gathered from the members' own records, and the series may have further members that aren't given here. A pair of members is compared in the methods that have both. The methods disagree on it if two put it in opposite orders, each by more than any stated margin, and it's otherwise too close to tell if one is within that margin. Signs are counted likewise. A percentage is null where the mean size is within the margin. Agreement between methods doesn't show that they're right.", "quantities": [{"quantity": "the monoclinic (P2₁/c) phase's energy over the polar phase's, in meV per formula unit", "methods_and_checks": ["DFT, from structures that the learned potential PET-MAD proposed. Each semilocal functional has its own relaxations, and any other method is a single point on those of r²SCAN+rVV10. The nearest checks against measurements follow, for r²SCAN+rVV10. The tetragonal phase's energy over the monoclinic's at 0 K, against the heats of that change in hot HfO2 and ZrO2: 28% too high on 2 values (mark 30%); the change is 98% off. This missed our marks. Whether the dopants with which one lab found a high remanent polarisation (Y, La, Sr, Ba, Nd, Sm and Er) favour polar over monoclinic HfO2, at 6.25%, more than those with a low one (Al, Ga, In, Mg, Co and Ni): 42 of 42 pairs go the right way. This met our marks. The order within either group wasn't tested. Which way HfO2's phases move with more Y, Sr, Ba, Mg or Ce, against experiment: 5 of 6 go the right way. This met our marks. The wrong one is Mg's."], "members": [{"member": "n = 0 (Zr32O64)", "r²SCAN+rVV10": -34.2, "r²SCAN": -50.4, "PBEsol": -52.7, "LDA": -39.5, "HSE06": -62.7, "RPA@r²SCAN": -39.3}, {"member": "n = 2 (Zr30Si2O64)", "r²SCAN+rVV10": -34.4, "r²SCAN": -52.1, "PBEsol": -49.7, "LDA": -35.2, "HSE06": -67.7}, {"member": "n = 4 (Zr28Si4O64)", "note": "Its own record lists a doubt. The cell that is listed as the polar phase is strongly distorted, and lies 28% of the way to the tetragonal phase. The cell that is listed as the monoclinic phase is strongly distorted, and lies 25% of the way to the polar phase.", "r²SCAN": -24.2, "PBEsol": -36.7, "LDA": -30.5, "HSE06": -35.9}]}, {"quantity": "the tetragonal (P4₂/nmc) phase's energy over the polar phase's, in meV per formula unit", "methods_and_checks": ["DFT, from structures that the learned potential PET-MAD proposed. Each semilocal functional has its own relaxations, and any other method is a single point on those of r²SCAN+rVV10. The nearest checks against measurements follow, for r²SCAN+rVV10. The tetragonal phase's energy over the monoclinic's at 0 K, against the heats of that change in hot HfO2 and ZrO2: 28% too high on 2 values (mark 30%); the change is 98% off. This missed our marks. Whether the dopants with which one lab found a high remanent polarisation (Y, La, Sr, Ba, Nd, Sm and Er) favour polar over monoclinic HfO2, at 6.25%, more than those with a low one (Al, Ga, In, Mg, Co and Ni): 42 of 42 pairs go the right way. This met our marks. The order within either group wasn't tested. Which way HfO2's phases move with more Y, Sr, Ba, Mg or Ce, against experiment: 5 of 6 go the right way. This met our marks. The wrong one is Mg's."], "members": [{"member": "n = 0 (Zr32O64)", "r²SCAN+rVV10": 26.8, "r²SCAN": 30.4, "PBEsol": 26.0, "LDA": 10.1, "HSE06": 31.7, "RPA@r²SCAN": 24.3}, {"member": "n = 2 (Zr30Si2O64)", "note": "Its own record lists a doubt. The cell that is listed as tetragonal is so only on average. It has distorted with the cell's own period, and only 67% of the Hf and Zr that could have eight bonds keep them. An undistorted tetragonal phase would lie higher.", "r²SCAN+rVV10": -30.2, "r²SCAN": -30.2, "PBEsol": -25.4, "LDA": -33.5, "HSE06": -30.2}, {"member": "n = 4 (Zr28Si4O64)", "note": "Its own record lists a doubt. The cell that is listed as the polar phase is strongly distorted, and lies 28% of the way to the tetragonal phase.", "r²SCAN": -66.1, "PBEsol": -65.8, "LDA": -81.5, "HSE06": -63.2}]}, {"quantity": "the polar phase's gap, in eV", "methods_and_checks": ["DFT, from structures that the learned potential PET-MAD proposed. Each semilocal functional has its own relaxations, and any other method is a single point on those of r²SCAN+rVV10. The gap counts a defect's level. The nearest checks against measurements follow. The HSE06 gap, against a film of Hf0.5Zr0.5O2: 6% too high on 1 value (mark 10%). This met our marks."], "members": [{"member": "n = 0 (Zr32O64)", "r²SCAN+rVV10": 4.4, "r²SCAN": 4.4, "PBEsol": 3.87, "LDA": 3.9, "HSE06": 5.52, "G₀W₀@r²SCAN": 5.76}, {"member": "n = 2 (Zr30Si2O64)", "r²SCAN+rVV10": 4.23, "r²SCAN": 4.26, "PBEsol": 3.7, "LDA": 3.67, "HSE06": 5.34}, {"member": "n = 4 (Zr28Si4O64)", "note": "Its own record lists a doubt. The cell that is listed as the polar phase is strongly distorted, and lies 28% of the way to the tetragonal phase.", "r²SCAN+rVV10": 4.32, "r²SCAN": 4.35, "PBEsol": 3.81, "LDA": 3.8, "HSE06": 5.45}], "agreement": {"margin": 0.03, "all methods": {"on_each_member's_sign": {"agree": 3, "disagree": 0}, "on_each_pair's_order": {"agree": 3, "disagree": 0}}, "r²SCAN against r²SCAN+rVV10": {"on_each_member's_sign": {"agree": 3, "disagree": 0}, "on_each_pair's_order": {"agree": 3, "disagree": 0}, "mean_difference": 0.02, "mean_absolute_difference_as_percent_of_the_mean_size": 0.5, "mean_absolute_difference_in_changes_between_members_as_percent_of_their_mean_size": 17.6}, "PBEsol against r²SCAN+rVV10": {"on_each_member's_sign": {"agree": 3, "disagree": 0}, "on_each_pair's_order": {"agree": 3, "disagree": 0}, "mean_difference": -0.523, "mean_absolute_difference_as_percent_of_the_mean_size": 12.1, "mean_absolute_difference_in_changes_between_members_as_percent_of_their_mean_size": 11.8}, "LDA against r²SCAN+rVV10": {"on_each_member's_sign": {"agree": 3, "disagree": 0}, "on_each_pair's_order": {"agree": 3, "disagree": 0}, "mean_difference": -0.527, "mean_absolute_difference_as_percent_of_the_mean_size": 12.2, "mean_absolute_difference_in_changes_between_members_as_percent_of_their_mean_size": 35.3}, "HSE06 against r²SCAN+rVV10": {"on_each_member's_sign": {"agree": 3, "disagree": 0}, "on_each_pair's_order": {"agree": 3, "disagree": 0}, "mean_difference": 1.12, "mean_absolute_difference_as_percent_of_the_mean_size": 25.9, "mean_absolute_difference_in_changes_between_members_as_percent_of_their_mean_size": 11.8}}}, {"quantity": "the barrier to uniform reversal by the tetragonal structure, in meV per formula unit", "methods_and_checks": ["DFT, from structures that the learned potential PET-MAD proposed. Each semilocal functional has its own relaxations, and any other method is a single point on those of r²SCAN+rVV10. A barrier is its top over the starting state, so it leaves out the larger climb from any lower structure on the way. Barriers have no measured values. The nearest checks against measurements follow, for r²SCAN+rVV10. The steepest slope of a uniform reversal's energy against its polarisation, on the route where it's least, against the coercive fields along c of (111) HfO2 films with Ce, Y or Zr: 7.7 times as large on 5 values (mark 50%). This missed our marks. Films switch by nuclei and moving walls."], "members": [{"member": "n = 0 (Zr32O64)", "r²SCAN+rVV10": 42.2, "r²SCAN": 40.8, "PBEsol": 41.5, "LDA": 39.0, "HSE06": 41.1, "RPA@r²SCAN": 45.6}, {"member": "n = 2 (Zr30Si2O64)", "note": "Its own record lists a doubt. In r²SCAN the band by the tetragonal structure settled on another way than in r²SCAN+rVV10, so its top (30.1 meV per formula unit) isn't counted as this route's barrier.", "r²SCAN+rVV10": 30.1, "PBEsol": 31.2, "LDA": 28.4, "HSE06": 31.5}, {"member": "n = 4 (Zr28Si4O64)", "note": "No value, as the reversed state relaxed to a structure nearer to the tetragonal phase."}], "agreement": {"margin": 2.0, "all methods": {"on_each_member's_sign": {"agree": 2, "disagree": 0}, "on_each_pair's_order": {"agree": 1, "disagree": 0}}, "PBEsol against r²SCAN+rVV10": {"on_each_member's_sign": {"agree": 2, "disagree": 0}, "on_each_pair's_order": {"agree": 1, "disagree": 0}, "mean_difference": 0.2, "mean_absolute_difference_as_percent_of_the_mean_size": 2.5, "mean_absolute_difference_in_changes_between_members_as_percent_of_their_mean_size": 14.9}, "LDA against r²SCAN+rVV10": {"on_each_member's_sign": {"agree": 2, "disagree": 0}, "on_each_pair's_order": {"agree": 1, "disagree": 0}, "mean_difference": -2.45, "mean_absolute_difference_as_percent_of_the_mean_size": 6.8, "mean_absolute_difference_in_changes_between_members_as_percent_of_their_mean_size": 12.4}, "HSE06 against r²SCAN+rVV10": {"on_each_member's_sign": {"agree": 2, "disagree": 0}, "on_each_pair's_order": {"agree": 1, "disagree": 0}, "mean_difference": 0.15, "mean_absolute_difference_as_percent_of_the_mean_size": 3.5, "mean_absolute_difference_in_changes_between_members_as_percent_of_their_mean_size": 20.7}}}, {"quantity": "the barrier to uniform reversal across the cation planes, in meV per formula unit", "methods_and_checks": ["DFT, from structures that the learned potential PET-MAD proposed. Each semilocal functional has its own relaxations, and any other method is a single point on those of r²SCAN+rVV10. A barrier is its top over the starting state, so it leaves out the larger climb from any lower structure on the way. Barriers have no measured values. The nearest checks against measurements follow, for r²SCAN+rVV10. The steepest slope of a uniform reversal's energy against its polarisation, on the route where it's least, against the coercive fields along c of (111) HfO2 films with Ce, Y or Zr: 7.7 times as large on 5 values (mark 50%). This missed our marks. Films switch by nuclei and moving walls."], "members": [{"member": "n = 0 (Zr32O64)", "r²SCAN+rVV10": 129.1, "r²SCAN": 142.4, "PBEsol": 134.8, "LDA": 130.7, "HSE06": 163.8, "RPA@r²SCAN": 144.0}, {"member": "n = 2 (Zr30Si2O64)", "r²SCAN+rVV10": 142.1, "r²SCAN": 149.5, "PBEsol": 145.9, "LDA": 147.8, "HSE06": 167.0}, {"member": "n = 4 (Zr28Si4O64)", "note": "Its own record lists a doubt. The cell that is listed as the polar phase is strongly distorted, and lies 28% of the way to the tetragonal phase. In r²SCAN, the reversed state of the route across the cation planes relaxed to a structure nearer to the tetragonal phase.", "PBEsol": 195.5, "LDA": 178.4, "HSE06": 233.1}]}, {"quantity": "the barrier on the lowest free path found, in meV per formula unit", "methods_and_checks": ["DFT, from structures that the learned potential PET-MAD proposed. Each semilocal functional has its own relaxations, and any other method is a single point on those of r²SCAN+rVV10. A barrier is its top over the starting state, so it leaves out the larger climb from any lower structure on the way. On a free path the rows of atoms needn't reverse in step, so its barrier depends on the cell's size. The main method is r²SCAN+rVV10. The other methods have only the saddle that is highest in the main one. Barriers have no measured values. The nearest checks against measurements follow, for r²SCAN+rVV10. The steepest slope of a uniform reversal's energy against its polarisation, on the route where it's least, against the coercive fields along c of (111) HfO2 films with Ce, Y or Zr: 7.7 times as large on 5 values (mark 50%). This missed our marks. Films switch by nuclei and moving walls."], "members": [{"member": "n = 0 (Zr32O64)", "note": "Its rows are in step at its top.", "r²SCAN+rVV10": 42.2, "r²SCAN": 40.8, "PBEsol": 41.6, "LDA": 38.3, "HSE06": 40.9}, {"member": "n = 2 (Zr30Si2O64)", "note": "Its own record lists a doubt. In PET-MAD the free path passes through a structure 26 meV per formula unit below both polar states. The barrier that is given counts from the start, and the climb out of that structure is larger.", "r²SCAN+rVV10": 13.0, "r²SCAN": 11.2, "PBEsol": 13.2, "LDA": 1.2, "HSE06": 18.4}, {"member": "n = 4 (Zr28Si4O64)", "note": "Not every route had a reversed state to search towards. Its own record lists a doubt. The cell that is listed as the polar phase is strongly distorted, and lies 28% of the way to the tetragonal phase. r²SCAN+rVV10 found no saddle near the free path's top, which was only relaxed across PET-MAD's path, and wasn't relaxed in other functionals. The free path's top lies at 3.11 eV a cell in PET-MAD and 1.98 in r²SCAN+rVV10, where an atom has moved 0.81 Å from the path. So the search is a poor guide here, and it wasn't tested that this saddle still joins the two states.", "HSE06": 69.3}]}, {"quantity": "the polarisation that reverses by the tetragonal structure, in μC/cm²", "methods_and_checks": ["DFT, from structures that the learned potential PET-MAD proposed. Each semilocal functional has its own relaxations, and any other method is a single point on those of r²SCAN+rVV10. The nearest checks against measurements follow, for r²SCAN+rVV10. The polarisation by the tetragonal route, against spontaneous ones inferred from Y-doped HfO2 films: 12% off on 3 values (mark 20%). This met our marks. That polarisation, against √3 times the remanent one of (111) HfO2 films with Ce, Y or Zr: 2.1 times as large on 5 values (mark 20%); the changes are 46% off; 2 of 2 go the right way. This missed our marks. A remanent value counts only the part of a film that is polar and switches."], "members": [{"member": "n = 0 (Zr32O64)", "r²SCAN+rVV10": 53.7, "r²SCAN": 51.7, "PBEsol": 54.5, "LDA": 56.4}, {"member": "n = 2 (Zr30Si2O64)", "r²SCAN+rVV10": 36.6, "r²SCAN": 34.7, "PBEsol": 38.0, "LDA": 40.0}, {"member": "n = 4 (Zr28Si4O64)", "note": "No value, as the reversed state relaxed to a structure nearer to the tetragonal phase."}], "agreement": {"margin": 0.3, "all methods": {"on_each_member's_sign": {"agree": 2, "disagree": 0}, "on_each_pair's_order": {"agree": 1, "disagree": 0}}, "r²SCAN against r²SCAN+rVV10": {"on_each_member's_sign": {"agree": 2, "disagree": 0}, "on_each_pair's_order": {"agree": 1, "disagree": 0}, "mean_difference": -1.95, "mean_absolute_difference_as_percent_of_the_mean_size": 4.3, "mean_absolute_difference_in_changes_between_members_as_percent_of_their_mean_size": 0.6}, "PBEsol against r²SCAN+rVV10": {"on_each_member's_sign": {"agree": 2, "disagree": 0}, "on_each_pair's_order": {"agree": 1, "disagree": 0}, "mean_difference": 1.1, "mean_absolute_difference_as_percent_of_the_mean_size": 2.4, "mean_absolute_difference_in_changes_between_members_as_percent_of_their_mean_size": 3.5}, "LDA against r²SCAN+rVV10": {"on_each_member's_sign": {"agree": 2, "disagree": 0}, "on_each_pair's_order": {"agree": 1, "disagree": 0}, "mean_difference": 3.05, "mean_absolute_difference_as_percent_of_the_mean_size": 6.8, "mean_absolute_difference_in_changes_between_members_as_percent_of_their_mean_size": 4.1}}}, {"quantity": "the polarisation that reverses across the cation planes, in μC/cm²", "methods_and_checks": ["DFT, from structures that the learned potential PET-MAD proposed. Each semilocal functional has its own relaxations, and any other method is a single point on those of r²SCAN+rVV10. The nearest checks against measurements follow, for r²SCAN+rVV10. The polarisation by the tetragonal route, against spontaneous ones inferred from Y-doped HfO2 films: 12% off on 3 values (mark 20%). This met our marks. That polarisation, against √3 times the remanent one of (111) HfO2 films with Ce, Y or Zr: 2.1 times as large on 5 values (mark 20%); the changes are 46% off; 2 of 2 go the right way. This missed our marks. A remanent value counts only the part of a film that is polar and switches."], "members": [{"member": "n = 0 (Zr32O64)", "r²SCAN+rVV10": 66.5, "r²SCAN": 67.8, "PBEsol": 66.2, "LDA": 66.1}, {"member": "n = 2 (Zr30Si2O64)", "r²SCAN+rVV10": 84.0, "r²SCAN": 85.2, "PBEsol": 83.2, "LDA": 83.2}, {"member": "n = 4 (Zr28Si4O64)", "note": "Its own record lists a doubt. The cell that is listed as the polar phase is strongly distorted, and lies 28% of the way to the tetragonal phase. In r²SCAN, the reversed state of the route across the cation planes relaxed to a structure nearer to the tetragonal phase.", "PBEsol": 88.1, "LDA": 88.2}]}]}